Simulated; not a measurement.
{"formula": "InGa4Sb5", "space_group": "R3m", "property": "a calculation that gave no result", "of": {"calculation": "an absorption spectrum with spin–orbit coupling", "settings": {"gap": "HSE06", "wavelength": 589, "thickness": 500}}, "method": {"name": "an absorption spectrum with spin–orbit coupling, for the crystal as relaxed in r²SCAN+rVV10", "program": "dft"}, "notes": ["The remaining notes are on the crystal's structure and ground state.", "The ground state's two gaps alone don't show whether spin–orbit coupling has inverted the bands.", "With spin–orbit coupling a gap in r²SCAN+rVV10 is usually too narrow, unless the bands are inverted, so it needn't be nearer the real one than the gap without."], "caution": "The crystal's structure or ground state is in some doubt; see the notes after the results.", "structure": {"cell": {"a": 4.373, "c": 53.734}, "sites": [["In", "3a", 0, 0, 0], ["Ga", "3a", 0, 0, 0.1988], ["Ga", "3a", 0, 0, 0.4017], ["Ga", "3a", 0, 0, 0.5973], ["Ga", "3a", 0, 0, 0.8002], ["Sb", "3a", 0, 0, 0.0523], ["Sb", "3a", 0, 0, 0.248], ["Sb", "3a", 0, 0, 0.4509], ["Sb", "3a", 0, 0, 0.6463], ["Sb", "3a", 0, 0, 0.8495]], "relaxed_in": "r²SCAN+rVV10", "starting_structure": "a calculated one from the Materials Project"}, "ground_state": {"method": "r²SCAN+rVV10", "program": "dft", "energy_above_hull_meV_per_atom": 15, "magnetic_order": "none"}, "notes_on_the_results": {"notes": ["With spin–orbit coupling r²SCAN's bands have no gap, against 0.13 eV without it, and a metal's spectrum with the coupling hasn't been set up here.", "The remaining notes are on the crystal's structure and ground state.", "In r²SCAN+rVV10, a gap as narrow as this crystal's is often half the real one, or less."]}, "run_times": {"this_calculation": ["r²SCAN single point, 2 runs (10 atoms): 9 s (49 k-points) and 15 s (169 k-points) on 4 vCPUs (AMD EPYC).", "r²SCAN single point with band energies, 3 runs (10 atoms, 100 k-points): from 15 s (bands at 3 k-points) to 29 s (bands at 55 k-points) on 4 vCPUs (AMD EPYC), summing to 62 s.", "r²SCAN+SOC single point with band energies (10 atoms, 64 k-points, with a search for the band edges over many further k-points): 44 s on 16 vCPUs (AMD EPYC).", "Together these used 17 vCPU-minutes."]}}